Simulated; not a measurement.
{"formula": "Li2CdUSe4", "space_group": "P2/m", "property": "orbital make-up of the electronic states", "method": {"name": "r²SCAN, with Löwdin's projections of the states", "program": "our DFT code", "known_error": "In our tests on 61 crystals, our DFT code and VASP agreed within 0.05 eV on a centre and 1 point on a share nine times in ten, but another choice of orbitals often changes a share by 10 to 60% of itself, and typically moves a centre by 0.1 eV, or by 0.3 for an early metal's d and 0.7 for a metal's p."}, "notes": ["Our DFT code projects the states on free atoms' orbitals, made orthogonal by Löwdin's method, and our own script averages over energy, so counts and shares are approximate.", "A shell's centre is the mean energy of the middle 80% of its filled states, over all its element's atoms, and its marks are the means around their 10% and 90% points. Its count includes its share of the bonds, so a formally empty shell has one too.", "In our tests against measurement (in arXiv:1505.05245 and arXiv:2007.11150), r²SCAN put the d states of Zn and Cd 1.6 to 3.2 eV too high.", "In reality the 5f states of U are much changed by spin–orbit coupling and by correlation, which are left out, so their figures are only a rough guide.", "The shares of the highest filled and the lowest empty state are means over any states that are degenerate with them. Those within 0.3 eV can differ, since a flatter band nearby can outweigh that state.", "The rest of the states lies in shells that aren't named, such as most elements' outer s, or in no orbital, as between the atoms. Most metals' empty p shells aren't projected on, so their neighbours' counts and shares take in part of that weight.", "The d shell of U is wide enough to take in part of the neighbours' states, so its weight in the filled states can be too high.", "These states are calculated without spin–orbit coupling, which would split Se 4p.", "The remaining notes are on the crystal's structure and ground state.", "A partly filled 5f shell has several states in r²SCAN, and a calculation can end in one that is up to 0.1 eV per atom above the lowest, with another gap and another ranking of the magnetic orders.", "The ground state's moments on uranium are the spins alone, without the orbital moments that spin–orbit coupling brings. The real moments on uranium, and their order, may be quite different, or they may vanish.", "r²SCAN puts the filled 5f levels of uranium too high and the empty ones too low, so the real gap may be much wider than r²SCAN's.", "r²SCAN can choose the wrong magnetic order, or give one to a crystal that really has none."], "caution": "The crystal's structure or ground state is in some doubt; see the notes after the results.", "structure": {"cell": {"a": 6.858, "b": 4.093, "c": 6.909, "beta": 109.52}, "sites": [["Li", "1a", 0, 0, 0], ["Li", "1e", 0.5, 0.5, 0], ["Cd", "1f", 0, 0.5, 0.5], ["U", "1g", 0.5, 0, 0.5], ["Se", "2m", 0.2475, 0, 0.7458], ["Se", "2n", 0.2542, 0.5, 0.2402]], "relaxed_in": "r²SCAN", "starting_structure": "a calculated one from the Alexandria database"}, "values": {"filled_shells": {"Cd 4d": {"electrons_per_atom": 10.0, "centre_eV": -8.82, "lower_mark_eV": -8.9, "upper_mark_eV": -8.7}, "U 6d": {"electrons_per_atom": 2.4, "centre_eV": null, "lower_mark_eV": null, "upper_mark_eV": -2.0}, "U 5f": {"electrons_per_atom": 2.9, "centre_eV": -1.0, "lower_mark_eV": -2.5, "upper_mark_eV": -0.3}, "Se 4p": {"electrons_per_atom": 4.8, "centre_eV": -2.74, "lower_mark_eV": -4.4, "upper_mark_eV": -1.4}}, "shares_within_0.3_eV_of_the_valence_band_top_percent": {"U 5f": 79, "Se 4p": 15, "U 6d": 4, "the rest": 2}, "shares_within_0.3_eV_of_the_conduction_band_bottom_percent": {"U 5f": 81, "Se 4p": 14, "U 6d": 1, "the rest": 4}, "shares_of_the_highest_filled_state_percent": {"U 5f": 80, "Se 4p": 19, "the rest": 1}, "shares_of_the_lowest_empty_state_percent": {"U 5f": 85, "Se 4p": 11, "the rest": 4}, "other_spins_edge_below_the_valence_band_top_eV": 0.87, "other_spins_edge_above_the_conduction_band_bottom_eV": 0.88, "top_and_bottom_have_opposite_spins": false}, "ground_state": {"method": "r²SCAN", "program": "our DFT code", "energy_above_hull_meV_per_atom": 35, "magnetic_order": "ferromagnetic", "kind_of_order_is_decided_in_this_method": false}, "notes_on_the_results": {"notes": ["Part of U 6d lies far down, among the s bands, which pull its lower mark down to −13.0 eV, and can pull its centre too, which comes out at −4.69 eV, so neither is given as a value.", "Energies are from the valence-band top, and states are counted down to −12 eV, or −17 for Cd 4d, U 6d and Se 4p. A shell may have gaps between its marks, so its centre is a mean and needn't be a level. Weight in a distant band can pull a mark far out, and the centre too.", "The remaining notes are on the crystal's structure and ground state.", "The magnetic order is undecided, since the states that were compared may fill their orbitals differently.", "The gap depends on the magnetic order: on the k-points of the final runs in r²SCAN, an order with opposed spins at +15.1 meV per U has a gap about 0.3 eV wider than the given order's."]}, "run_times": {"this_property": ["Our DFT code, r²SCAN single point with density of states, 2 runs (8 atoms, 1,134-point k-mesh for the density of states, spin-polarised): 62 s (175 k-points) and 5.3 min (490 k-points) on 16 vCPUs (Intel Xeon)."]}}